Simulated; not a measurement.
{"material": "HfNI on Mo₀.₅W₀.₅Se₂", "family": "stacked monolayers of unlike semiconductors", "design": {"first": "Mo0.5W0.5Se2", "second": "HfNI"}, "what": "The band offsets of one monolayer on another. The barrier for an electron is the second sheet's conduction edge less the first's, and for a hole the first's valence edge less the second's. Where a sheet's two faces are of different elements, the one named last faces the other sheet. A polar sheet's free structure may be given either way up. No sheet's stability was tested. Structures are Cartesian, in Å.", "method": "Each free sheet is relaxed in r²SCAN+rVV10 within its structure type, after a rough relaxation in PBEsol. Its band edges against the vacuum are HSE06's, with r²SCAN's shift by spin–orbit coupling. A slightly strained common cell, relaxed in r²SCAN+rVV10, adds the dipole that joining makes. It stands for a twisted or incommensurate stack, on which the spacing and binding depend. The sheets' mixing of states and screening of each other are left out, as are excitons, and an alloy is one ordered cell. All is in VASP, without spin polarisation.", "check_against_measurements": {"summary": "No barrier for electrons was scored against a measurement in this family. Five between dichalcogenides of Mo, W or Pt were missed by 0.07 eV on average (Baranowski 2017, Li 2021, Catanzaro 2023, Zhao 2024, Zhang 2025). The one that was found for another sheet, from MoS₂ into BN, is converted from two measurements for holes that disagree (Xing 2020, Huberich 2026), and the calculation is 1.3 eV under their mean. The barrier for holes failed its check, mostly through doubtful measurements that it missed by up to 2.8 eV, as from WSe₂ into SnS₂ (Zribi 2019). It was 0.4 to 0.5 eV too small into BN from three dichalcogenides (Ulstrup 2019, Sushko 2020, Magorrian 2022), and 0.4 too large from MoSe₂ into PbI₂ (Xiao 2020). From WS₂ into GaS it is 0.97 eV, against 0.58 for stoichiometric GaS and 0.92 for a sulphur-poor film (Lu 2021). The least change below is a guess from those misses. No binding energy was checked.", "properties": {"barrier for electrons": {"bar": "unchecked", "least_change_taken_as_resolved": "0.6 eV"}}, "failed": {"barrier for holes": "an error in a change of 1.12 eV, against a bar of 0.35 and 1.07 for predicting no change, mostly through three doubtful measurements among nine"}}, "caution": "Some of these results are doubtful; see the notes after them.", "first": {"name": "Mo0.5W0.5Se2", "formula": "MoWSe4", "structure_type": "trigonal prisms, with the metals ordered in a 2×2 cell", "edges_against_the_facing_vacuum_eV": {"r2SCAN": {"valence": -5.431, "conduction": -3.841}, "HSE06": {"valence": -5.625, "conduction": -3.689}, "HSE06_with_spin_orbit_shift": {"valence": -5.459, "conduction": -3.7}}, "edges_in_this_cell's_zone": ["K", "K"], "gap_eV": 1.759, "least_direct_gap_eV": 1.759, "vacuum_rise_from_far_to_facing_side_eV": -0.0, "before_relaxing": {"symbols": ["Se", "Mo", "Se", "Se", "Mo", "Se", "Se", "W", "Se", "Se", "W", "Se"], "cell": [[6.7072, 0.0, 0.0], [-3.3536, 5.808606, 0.0], [0.0, 0.0, 17.349461]], "positions": [[-0.0, 1.936202, 7.0], [0.0, 0.0, 8.674731], [-0.0, 1.936202, 10.349461], [-1.6768, 4.840505, 7.0], [-1.6768, 2.904303, 8.674731], [-1.6768, 4.840505, 10.349461], [3.3536, 1.936202, 7.0], [3.3536, 0.0, 8.674731], [3.3536, 1.936202, 10.349461], [1.6768, 4.840505, 7.0], [1.6768, 2.904303, 8.674731], [1.6768, 4.840505, 10.349461]]}, "relaxed": {"symbols": ["Se", "Mo", "Se", "Se", "Mo", "Se", "Se", "W", "Se", "Se", "W", "Se"], "cell": [[6.614551, 0.000337, 0.0], [-3.306984, 5.727864, 0.0], [0.0, 0.0, 17.327171]], "positions": [[0.001063, 1.909902, 7.0], [0.004813, 0.002779, 8.663585], [0.001063, 1.909902, 10.327171], [-1.652429, 4.773834, 7.0], [-1.648679, 2.866711, 8.663585], [-1.652429, 4.773834, 10.327171], [3.306635, 1.909087, 7.002465], [-0.004978, 5.72499, 8.663585], [3.306635, 1.909087, 10.324706], [1.653143, 4.773019, 7.002465], [1.648514, 2.861058, 8.663585], [1.653143, 4.773019, 10.324706]]}}, "second": {"name": "HfNI", "formula": "HfNI", "structure_type": "like β-ZrNCl", "edges_against_the_facing_vacuum_eV": {"r2SCAN": {"valence": -5.295, "conduction": -4.023}, "HSE06": {"valence": -5.589, "conduction": -3.805}, "HSE06_with_spin_orbit_shift": {"valence": -5.179, "conduction": -3.813}}, "edges_in_this_cell's_zone": ["Γ", "K"], "gap_eV": 1.367, "least_direct_gap_eV": 2.448, "vacuum_rise_from_far_to_facing_side_eV": 0.0, "before_relaxing": {"symbols": ["I", "Hf", "N", "N", "Hf", "I"], "cell": [[3.62, 0.0, 0.0], [-1.81, 3.135012, 0.0], [0.0, 0.0, 21.151908]], "positions": [[1.81, 1.045004, 7.0], [0.0, 0.0, 9.275954], [-0.0, 2.090008, 9.725954], [0.0, 0.0, 11.425954], [-0.0, 2.090008, 11.875954], [1.81, 1.045004, 14.151908]]}, "relaxed": {"symbols": ["I", "Hf", "N", "N", "Hf", "I"], "cell": [[3.686929, 0.0, 0.0], [-1.843465, 3.192975, 0.0], [0.0, 0.0, 20.91939]], "positions": [[1.843465, 1.064325, 7.0], [0.0, -0.0, 9.194117], [0.0, 2.12865, 9.592948], [0.0, -0.0, 11.326442], [0.0, 2.12865, 11.725273], [1.843465, 1.064325, 13.91939]]}}, "alignment": "type I, with both carriers lowest in HfNI", "barriers_from_first_into_second_eV": {"electron": -0.199, "hole": -0.194}, "stack": {"principal_strains": [[0.0025, 0.0024], [-0.0024, -0.0025]], "spacing_A": 3.689, "rigid_binding_meV_per_A2": 16.42, "rise_of_second_sheet_by_the_dipole_eV": -0.086, "before_relaxing": {"symbols": ["Se", "Mo", "Se", "Se", "Mo", "Se", "Se", "W", "Se", "Se", "W", "Se", "Se", "Mo", "Se", "Se", "Mo", "Se", "Se", "W", "Se", "Se", "W", "Se", "Se", "Mo", "Se", "Se", "Mo", "Se", "Se", "W", "Se", "Se", "W", "Se", "Se", "Mo", "Se", "Se", "Mo", "Se", "Se", "W", "Se", "Se", "W", "Se", "I", "Hf", "N", "N", "Hf", "I", "I", "Hf", "N", "N", "Hf", "I", "I", "Hf", "N", "N", "Hf", "I", "I", "Hf", "N", "N", "Hf", "I", "I", "Hf", "N", "N", "Hf", "I", "I", "Hf", "N", "N", "Hf", "I", "I", "Hf", "N", "N", "Hf", "I", "I", "Hf", "N", "N", "Hf", "I", "I", "Hf", "N", "N", "Hf", "I", "I", "Hf", "N", "N", "Hf", "I", "I", "Hf", "N", "N", "Hf", "I", "I", "Hf", "N", "N", "Hf", "I", "I", "Hf", "N", "N", "Hf", "I"], "cell": [[13.260714, 0.0, 0.0], [6.630359, 11.484788, 0.0], [0.0, 0.0, 27.720561]], "positions": [[4.972769, 4.78421, 7.0], [3.315179, 5.736823, 8.663585], [4.972769, 4.78421, 10.327171], [8.287947, 4.78421, 7.0], [6.630358, 5.736823, 8.663585], [8.287947, 4.78421, 10.327171], [3.315179, 1.914985, 7.002465], [8.287947, 2.877297, 8.663585], [3.315179, 1.914985, 10.324706], [6.630358, 1.914985, 7.002465], [4.972768, 2.877297, 8.663585], [6.630358, 1.914985, 10.324706], [11.603126, 4.78421, 7.0], [9.945537, 5.736823, 8.663585], [11.603126, 4.78421, 10.327171], [14.918304, 4.78421, 7.0], [13.260715, 5.736823, 8.663585], [14.918304, 4.78421, 10.327171], [9.945536, 1.914985, 7.002465], [14.918304, 2.877297, 8.663585], [9.945536, 1.914985, 10.324706], [13.260715, 1.914985, 7.002465], [11.603125, 2.877297, 8.663585], [13.260715, 1.914985, 10.324706], [8.287948, 10.526604, 7.0], [6.630359, 11.479217, 8.663585], [8.287948, 10.526604, 10.327171], [11.603127, 10.526604, 7.0], [9.945537, 11.479217, 8.663585], [11.603127, 10.526604, 10.327171], [6.630358, 7.657379, 7.002465], [11.603126, 8.619691, 8.663585], [6.630358, 7.657379, 10.324706], [9.945537, 7.657379, 7.002465], [8.287947, 8.619691, 8.663585], [9.945537, 7.657379, 10.324706], [14.918305, 10.526604, 7.0], [13.260716, 11.479217, 8.663585], [14.918305, 10.526604, 10.327171], [18.233484, 10.526604, 7.0], [16.575894, 11.479217, 8.663585], [18.233484, 10.526604, 10.327171], [13.260715, 7.657379, 7.002465], [18.233483, 8.619691, 8.663585], [13.260715, 7.657379, 10.324706], [16.575894, 7.657379, 7.002465], [14.918305, 8.619691, 8.663585], [16.575894, 7.657379, 10.324706], [14.59077, 11.360307, 20.720561], [16.63088, 10.771343, 18.526444], [15.100798, 9.298934, 18.127613], [16.63088, 10.771343, 16.394119], [15.100798, 9.298934, 15.995288], [14.59077, 11.360307, 13.801171], [13.570715, 7.826526, 20.720561], [15.610825, 7.237562, 18.526444], [14.080742, 5.765153, 18.127613], [15.610825, 7.237562, 16.394119], [14.080742, 5.765153, 15.995288], [13.570715, 7.826526, 13.801171], [12.550659, 4.292745, 20.720561], [14.59077, 3.703781, 18.526444], [13.060687, 2.231372, 18.127613], [14.59077, 3.703781, 16.394119], [13.060687, 2.231372, 15.995288], [12.550659, 4.292745, 13.801171], [11.020578, 10.476862, 20.720561], [13.060688, 9.887898, 18.526444], [11.530605, 8.415489, 18.127613], [13.060688, 9.887898, 16.394119], [11.530605, 8.415489, 15.995288], [11.020578, 10.476862, 13.801171], [10.000522, 6.943081, 20.720561], [12.040633, 6.354117, 18.526444], [10.51055, 4.881708, 18.127613], [12.040633, 6.354117, 16.394119], [10.51055, 4.881708, 15.995288], [10.000522, 6.943081, 13.801171], [8.980467, 3.4093, 20.720561], [11.020577, 2.820336, 18.526444], [9.490494, 1.347927, 18.127613], [11.020577, 2.820336, 16.394119], [9.490494, 1.347927, 15.995288], [8.980467, 3.4093, 13.801171], [7.450385, 9.593416, 20.720561], [9.490496, 9.004452, 18.526444], [7.960413, 7.532044, 18.127613], [9.490496, 9.004452, 16.394119], [7.960413, 7.532044, 15.995288], [7.450385, 9.593416, 13.801171], [6.43033, 6.059635, 20.720561], [8.47044, 5.470671, 18.526444], [6.940357, 3.998263, 18.127613], [8.47044, 5.470671, 16.394119], [6.940357, 3.998263, 15.995288], [6.43033, 6.059635, 13.801171], [5.410275, 2.525854, 20.720561], [7.450385, 1.93689, 18.526444], [5.920302, 0.464482, 18.127613], [7.450385, 1.93689, 16.394119], [5.920302, 0.464482, 15.995288], [5.410275, 2.525854, 13.801171], [17.140907, 8.709971, 20.720561], [5.920303, 8.121007, 18.526444], [4.39022, 6.648599, 18.127613], [5.920303, 8.121007, 16.394119], [4.39022, 6.648599, 15.995288], [17.140907, 8.709971, 13.801171], [16.120852, 5.17619, 20.720561], [4.900248, 4.587226, 18.526444], [3.370165, 3.114818, 18.127613], [4.900248, 4.587226, 16.394119], [3.370165, 3.114818, 15.995288], [16.120852, 5.17619, 13.801171], [1.840082, 1.642409, 20.720561], [3.880192, 1.053445, 18.526444], [8.980468, 11.065825, 18.127613], [3.880192, 1.053445, 16.394119], [8.980468, 11.065825, 15.995288], [1.840082, 1.642409, 13.801171], [11.530604, 0.758964, 20.720561], [0.31, 0.17, 18.526444], [18.67099, 10.18238, 18.127613], [0.31, 0.17, 16.394119], [18.67099, 10.18238, 15.995288], [11.530604, 0.758964, 13.801171]]}, "relaxed": {"symbols": ["Se", "Mo", "Se", "Se", "Mo", "Se", "Se", "W", "Se", "Se", "W", "Se", "Se", "Mo", "Se", "Se", "Mo", "Se", "Se", "W", "Se", "Se", "W", "Se", "Se", "Mo", "Se", "Se", "Mo", "Se", "Se", "W", "Se", "Se", "W", "Se", "Se", "Mo", "Se", "Se", "Mo", "Se", "Se", "W", "Se", "Se", "W", "Se", "I", "Hf", "N", "N", "Hf", "I", "I", "Hf", "N", "N", "Hf", "I", "I", "Hf", "N", "N", "Hf", "I", "I", "Hf", "N", "N", "Hf", "I", "I", "Hf", "N", "N", "Hf", "I", "I", "Hf", "N", "N", "Hf", "I", "I", "Hf", "N", "N", "Hf", "I", "I", "Hf", "N", "N", "Hf", "I", "I", "Hf", "N", "N", "Hf", "I", "I", "Hf", "N", "N", "Hf", "I", "I", "Hf", "N", "N", "Hf", "I", "I", "Hf", "N", "N", "Hf", "I", "I", "Hf", "N", "N", "Hf", "I"], "cell": [[13.260714, 0.0, 0.0], [6.630359, 11.484788, 0.0], [0.0, 0.0, 27.938854]], "positions": [[4.972986, 4.783757, 7.002843], [3.314678, 5.734638, 8.663602], [4.97247, 4.783117, 10.330037], [8.287404, 4.783945, 7.002392], [6.629727, 5.736588, 8.664807], [8.286721, 4.786851, 10.328067], [3.315371, 1.915437, 7.006866], [8.288219, 2.878146, 8.664867], [3.318264, 1.915332, 10.323482], [6.630801, 1.915627, 7.00541], [4.974274, 2.877576, 8.664738], [6.633548, 1.913503, 10.323777], [11.602654, 4.783488, 7.001291], [9.944059, 5.737147, 8.661758], [11.599138, 4.786605, 10.323247], [14.918312, 4.783259, 7.001811], [13.259548, 5.734761, 8.660647], [14.914872, 4.782698, 10.325754], [9.945642, 1.915089, 7.007117], [14.917752, 2.876835, 8.664702], [9.945304, 1.914448, 10.324844], [13.26062, 1.915049, 7.005948], [11.603089, 2.877332, 8.664699], [13.260117, 1.915532, 10.326043], [8.287719, 10.526836, 7.001702], [6.630339, 11.47895, 8.664699], [8.290889, 10.529114, 10.32523], [11.603237, 10.526961, 7.0], [9.94642, 11.479464, 8.662041], [11.607364, 10.526898, 10.31807], [6.630013, 7.657469, 7.006989], [11.602317, 8.620687, 8.658497], [6.629843, 7.659139, 10.324304], [9.944736, 7.657699, 7.003799], [8.287492, 8.621653, 8.662872], [9.945171, 7.661813, 10.316655], [14.919098, 10.526373, 7.000804], [13.262724, 11.478729, 8.660661], [14.919811, 10.522352, 10.321422], [18.233636, 10.526249, 7.002554], [16.576922, 11.478056, 8.663697], [18.233774, 10.52449, 10.328618], [13.26078, 7.65703, 7.004346], [18.232604, 8.619488, 8.664596], [13.258134, 7.655914, 10.311551], [16.576319, 7.656966, 7.004971], [14.919279, 8.618564, 8.66069], [16.57361, 7.653166, 10.322159], [14.590848, 11.360305, 20.938683], [16.630843, 10.771585, 18.744165], [15.100961, 9.29824, 18.343457], [16.630505, 10.771665, 16.607966], [15.100568, 9.298888, 16.208779], [14.588324, 11.364332, 14.014273], [13.5705, 7.826463, 20.938767], [15.611147, 7.237452, 18.744462], [14.080313, 5.765519, 18.343484], [15.611981, 7.237496, 16.608731], [14.081255, 5.765186, 16.208699], [13.573581, 7.828297, 14.019386], [12.550588, 4.292864, 20.938513], [14.590878, 3.703747, 18.744422], [13.060811, 2.230822, 18.343438], [14.591493, 3.704175, 16.608869], [13.060819, 2.231618, 16.207463], [12.554593, 4.291069, 14.011913], [11.020566, 10.476987, 20.938473], [13.060846, 9.888069, 18.744432], [11.530991, 8.416068, 18.343419], [13.060695, 9.888563, 16.608497], [11.530442, 8.415542, 16.20954], [11.016085, 10.476311, 14.017478], [10.000428, 6.943439, 20.938621], [12.040594, 6.354172, 18.744377], [10.510628, 4.881561, 18.343465], [12.040726, 6.353901, 16.608404], [10.510406, 4.882062, 16.208211], [10.00123, 6.937838, 14.016082], [8.980513, 3.409308, 20.938578], [11.02076, 2.820358, 18.744335], [9.490913, 1.348603, 18.34366], [11.020345, 2.820697, 16.608074], [9.490294, 1.348255, 16.207659], [8.980362, 3.407501, 14.00867], [7.450375, 9.593571, 20.938707], [9.490166, 9.004656, 18.744465], [7.960339, 7.532126, 18.343513], [9.489619, 9.004016, 16.608773], [7.959966, 7.531832, 16.208125], [7.448537, 9.590795, 14.010432], [6.430367, 6.05975, 20.938762], [8.470324, 5.470716, 18.744318], [6.940392, 3.998608, 18.343321], [8.47007, 5.47048, 16.608481], [6.940345, 3.998634, 16.207555], [6.431284, 6.057878, 14.008138], [5.410441, 2.526002, 20.9386], [7.450381, 1.937248, 18.744449], [5.920148, 0.464281, 18.343414], [7.450226, 1.937751, 16.608745], [5.920536, 0.464968, 16.208711], [5.406913, 2.52755, 14.0092], [17.14086, 8.710109, 20.938854], [5.920209, 8.121104, 18.744358], [4.390376, 6.648749, 18.343417], [5.920146, 8.120585, 16.608947], [4.390385, 6.648261, 16.207782], [17.1431, 8.713535, 14.010642], [16.120918, 5.176133, 20.938664], [4.900363, 4.587421, 18.744288], [3.370548, 3.114946, 18.343609], [4.900395, 4.587327, 16.608506], [3.37056, 3.11485, 16.207749], [16.12433, 5.17836, 14.010167], [1.840043, 1.642487, 20.93865], [3.880082, 1.053788, 18.744401], [8.980308, 11.066287, 18.343629], [3.880124, 1.053872, 16.608819], [8.980529, 11.065565, 16.208214], [1.838179, 1.642325, 14.009196], [11.530737, 0.759065, 20.938756], [0.309738, 0.169973, 18.744113], [18.670175, 10.182399, 18.343293], [0.309959, 0.169933, 16.607701], [18.670746, 10.182136, 16.207387], [11.530779, 0.759649, 14.008219]]}}, "notes_on_the_results": {"warnings": ["One barrier is too near zero for this method to settle the type of alignment."]}, "run_times": ["r²SCAN+rVV10 relaxation of a free sheet in VASP, on 5×5 k-points (12 atoms): 2,702 s on 16 vCPUs (Intel Xeon).", "r²SCAN and HSE06 bands of a free sheet in VASP, on 6×6 k-points (12 atoms): 463 s on 60 vCPUs (Intel Xeon).", "r²SCAN bands of a free sheet with spin–orbit coupling in VASP, on 6×6 k-points (12 atoms): 241 s on 60 vCPUs (Intel Xeon).", "r²SCAN+rVV10 relaxation of a free sheet in VASP, on 9×9 k-points (6 atoms): 476 s on 16 vCPUs (Intel Xeon).", "r²SCAN and HSE06 bands of a free sheet in VASP, on 12×12 k-points (6 atoms): 1,284 s on 16 vCPUs (AMD EPYC).", "r²SCAN bands of a free sheet with spin–orbit coupling in VASP, on 24×24 k-points (6 atoms): 400 s on 16 vCPUs (AMD EPYC).", "r²SCAN+rVV10 search for the stack's spacing in VASP, on 2×2 k-points (126 atoms): 3,042 s on 60 vCPUs (Intel Xeon).", "r²SCAN+rVV10 relaxation of the stack in VASP, on 2×2 k-points (126 atoms): 2,775 s on 60 vCPUs (Intel Xeon).", "r²SCAN+rVV10 energy and dipole of the stack in VASP, on 2×2 k-points (126 atoms): 1,991 s on 60 vCPUs (Intel Xeon).", "r²SCAN+rVV10 energy and dipole of the stack's lower sheet in VASP, on 2×2 k-points (48 atoms): 790 s on 60 vCPUs (AMD EPYC).", "r²SCAN+rVV10 energy and dipole of the stack's upper sheet in VASP, on 2×2 k-points (78 atoms): 2,440 s on 60 vCPUs (Intel Xeon)."]}